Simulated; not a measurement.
{"formula": "C16H10AuN6NaS6", "space_group": "P2_1/c", "property": "Bader charges", "method": {"name": "r²SCAN+rVV10, with Bader's analysis of the density", "program": "our DFT code", "known_error": "In our tests on over 100 crystals, our DFT code's and VASP's mean charges of an element differed by 0.01 e in the median, and by about 0.3 e at most, in perchlorates, where our DFT code's match a calculation with all the electrons."}, "notes": ["Sites are numbered by element in the order of the structure's list, and are given only where an element's atoms differ by 0.05 e or more.", "A Bader charge is not an oxidation state: in a salt it's usually smaller, and in an alloy it also counts how the atoms share the space.", "Our own script averages the atoms' charges, and gives any maximum of the density on a bond between two like atoms of a non-metal or metalloid to those atoms.", "The values leave out spin–orbit coupling.", "The remaining notes are on the crystal's structure and ground state.", "The gap in r²SCAN+rVV10 is typically 20 to 30% too narrow, by our tests."], "values": {"mean_charges_e": {"Na": 0.89, "Au": 0.39, "C": 0.22, "N": -1.38, "H": 0.09, "S": 0.41}, "charges_of_unlike_sites_e": {"C1": 0.51, "C2": 0.52, "C3": 0.01, "C4": 0.03, "C5": 0.97, "C6": -0.16, "C7": -0.15, "C8": 0.05, "S1": 1.46, "S2": -0.11, "S3": -0.11}, "mean_basin_volumes_Å3": {"Na": 8.4, "Au": 22.5, "C": 10.0, "N": 18.3, "H": 6.4, "S": 26.6}}, "structure": {"cell": {"a": 12.93, "b": 10.152, "c": 8.296, "beta": 104.72}, "sites": [["Na", "2a", 0, 0, 0], ["Au", "2d", 0.5, 0, 0.5], ["C", "4e", 0.1082, 0.0677, 0.6538], ["C", "4e", 0.1102, 0.1904, 0.5681], ["C", "4e", 0.1915, 0.5235, 0.1658], ["C", "4e", 0.1949, 0.2212, 0.4979], ["C", "4e", 0.2758, 0.5552, 0.5819], ["C", "4e", 0.274, 0.0075, 0.5939], ["C", "4e", 0.2766, 0.1314, 0.5116], ["C", "4e", 0.3827, 0.5445, 0.5605], ["N", "4e", 0.022, 0.0558, 0.7165], ["N", "4e", 0.0253, 0.2327, 0.0673], ["N", "4e", 0.1891, 0.561, 0.5947], ["H", "4e", 0.1903, 0.6174, 0.2274], ["H", "4e", 0.197, 0.1849, 0.937], ["H", "4e", 0.3856, 0.5858, 0.4398], ["H", "4e", 0.406, 0.0593, 0.0663], ["H", "4e", 0.4387, 0.5984, 0.6593], ["S", "4e", 0.0482, 0.6885, 0.8345], ["S", "4e", 0.3736, 0.6106, 0.1031], ["S", "4e", 0.3827, 0.1751, 0.4272]], "relaxed_in": "r²SCAN+rVV10", "starting_structure": "a measured one from the Crystallography Open Database"}, "ground_state": {"method": "r²SCAN+rVV10", "program": "our DFT code", "energy_above_hull_meV_per_atom": 224, "magnetic_order": "none"}, "run_times": {"this_property": ["Our DFT code, r²SCAN+rVV10 single point with Bader charges (80 atoms, 40 k-points): 56 s on 16 vCPUs (AMD EPYC)."]}}